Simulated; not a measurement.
{"formula": "NaFeO3", "space_group": "R-3", "property": "relaxed structure and formation energy", "method": {"name": "r²SCAN+U (U = 2.5 eV on Fe)", "program": "dft", "known_error": "On oxides and halides with a U in our tests, it missed measured formation enthalpies by 0.03 eV per atom and volumes by 1% on average. Its competing phases and elements may have used any of our builds. Put on one zero, their energies agreed within 0.13 meV per atom in nine of ten, but about one magnetic run in fifty ended in another state."}, "notes": ["A learned potential took the relaxation's first steps, and DFT finished it. No distortion of lower symmetry was looked for, except any that an order of spins or orbitals brings, so the crystal may be unstable against one.", "The hull is built from a list of measured and predicted phases of these elements, in the same method. Most of those were relaxed by a learned potential and then loosely by DFT, which in a few left the potential's cell as it was.", "The energies of the metals with a U, and of O₂, F₂ and Cl₂, each have a shift that is fitted to measured formation enthalpies.", "The formation energy is relative to bcc Na, Fe's fitted energy and O₂'s fitted energy.", "The relaxed crystal is itself among the listed phases, one from the Materials Project.", "In our tests on oxides, the gap in r²SCAN with a U missed measured ones by 0.5 eV on average, and was about as often too wide as too narrow.", "r²SCAN+U can choose the wrong magnetic order, or give one to a crystal that really has none."], "structure": {"cell": {"a": 4.964, "c": 15.537}, "sites": [["Na", "6c", 0, 0, 0.1407], ["Fe", "6c", 0, 0, 0.3363], ["O", "18f", 0.0055, 0.3934, 0.933]], "relaxed_in": "r²SCAN+U (U = 2.5 eV on Fe)", "before_relaxation": {"source": "a calculated one from the Materials Project", "space_group": "R-3", "cell": {"a": 5.082, "c": 15.791}, "sites": [["Na", "6c", 0, 0, 0.1392], ["Fe", "6c", 0, 0, 0.3364], ["O", "18f", 0.0064, 0.3953, 0.9328]]}}, "values": {"formation_energy_eV_per_atom": -1.359, "energy_above_hull_meV_per_atom": 78, "band_gap_eV": 1.63, "gap_is_direct": false, "least_direct_gap_eV": 1.76, "density_g_per_cm3": 3.81, "volume_Å3_per_atom": 11.05, "magnetic_order": "antiferromagnetic", "kind_of_order_is_decided_in_this_method": true, "net_moment_μB_per_formula_unit": 0.0, "dimensions_of_bonding": 3, "is_polar": false, "nearest_neighbours_Å": {"Fe–O": 1.85, "Na–O": 2.25}, "neighbours": {"Na": "6 O (3 at 2.25 and 3 at 2.47 Å) [NaO₆ octahedron, angles 64 to 102°]", "Fe": "6 O (3 at 1.85 and 3 at 1.86 Å) [FeO₆ octahedron, angles 79 to 100°]", "O": "2 Fe at 1.85 and 1.86 Å (101° apart) and 2 Na at 2.25 and 2.47 Å"}, "shortest_distances_of_other_pairs_Å": {"Fe–Fe": 2.87, "Na–Na": 2.98, "Na–Fe": 3.04}, "lowest_mixture_of_other_formulas": [{"formula": "NaFeO2", "space_group": "R-3m", "share_of_atoms": 0.8, "formation_energy_eV_per_atom": -1.797, "structure_is_from": "the Materials Project"}, {"formula": "O2", "share_of_atoms": 0.2}], "energy_above_that_mixture_meV_per_atom": 78}, "notes_on_the_results": {"notes": ["Through its 6 O, Na shares a face with 1 Fe, edges with 3 Na, and corners with 9 Fe. Through its 6 O, Fe shares a face with 1 Na, edges with 3 Fe, and corners with 9 Na.", "Learned potentials relaxed some other structures of this formula and put them higher, and DFT didn't calculate them. The nearest are in space groups Pnma and Pm-3m, and are estimated to lie about 140 and 140 meV per atom higher.", "Occupations of the d shells' natural orbitals, out of 1 for each spin, with U = 2.5 eV on Fe: Fe, majority 0.99 × 3, 0.68 × 2 and minority 0.42 × 2, 0.24 × 2, 0.18.", "The band gap is indirect, from the zone-boundary point k = (0.5, 0, 0.5) to a point near k = (0.64, −0.33, 0.11). The least direct gap lies at a point near k = (0.53, −0.44, 0.11). Here k is in the reciprocal axes of the conventional cell."]}, "run_times": {"relaxation_and_ground_state": ["The learned potential PET-OMat, first guess at the structure, which DFT may not use (10 atoms): 10 s on 4 vCPUs (AMD EPYC).", "r²SCAN+U single point, 13 runs: from 6 s (10 atoms, 98 k-points, light settings) to 37 s (10 atoms, 245 k-points, spin-polarised, light settings) on 4 vCPUs (Intel Xeon), summing to 3.1 min.", "r²SCAN+U single point, 9 runs (spin-polarised): from 6 s (20 atoms, 121 k-points, light settings) to 18 s (20 atoms, 128 k-points, light settings) on 16 vCPUs, summing to 1.7 min.", "r²SCAN+U relaxation, 2 runs (10 atoms, 98 k-points, spin-polarised): 10 s (5 steps) and 11 s (7 steps) on 16 vCPUs (Intel Xeon).", "r²SCAN+U single point with band energies, 3 runs (10 atoms, 432 k-points, spin-polarised): from 16 s (bands at 19 k-points) to 23 s (bands at 140 k-points) on 16 vCPUs (Intel Xeon), summing to 60 s.", "Together these used 62 vCPU-minutes."]}}